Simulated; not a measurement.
{"formula": "CaMnIn4Se8", "space_group": "R3m", "property": "band gap", "method": {"name": "HSE06, without phonons or spin–orbit coupling", "program": "dft", "known_error": "In our tests on eight chalcogenides of divalent manganese, HSE06 missed the measured gap by 0.3 eV on average, and was about 1 eV too narrow in the one oxide."}, "notes": ["Whether the gap is direct is judged in the zone of the magnetic cell, which is twice as large as the crystal's primitive cell and folds its bands.", "HSE06 can hold up moments and open a false gap in a compound that is really a metal, as many with one d electron or a mixed valence are.", "HSE06 with spin–orbit coupling isn't set up here for magnets.", "Spin–orbit coupling, which is left out, may change this gap.", "The remaining notes are on the crystal's structure and ground state.", "r²SCAN+rVV10 can give a metal moments that are too large, or that the real one lacks, and can choose the wrong order."], "caution": "The crystal's structure or ground state is in some doubt; see the notes after the results.", "structure": {"cell": {"a": 8.131, "c": 19.661}, "sites": [["Ca", "3a", 0, 0, 0], ["Mn", "3a", 0, 0, 0.3769], ["In", "3a", 0, 0, 0.7615], ["In", "9b", 0.1617, 0.8383, 0.2156], ["Se", "3a", 0, 0, 0.1396], ["Se", "3a", 0, 0, 0.6246], ["Se", "9b", 0.1521, 0.8479, 0.466], ["Se", "9b", 0.1849, 0.8151, 0.9618]], "relaxed_in": "r²SCAN+rVV10", "starting_structure": "a calculated one from the Alexandria database"}, "values": {"band_gap_eV": 0.08, "gap_type": "direct", "least_direct_gap_eV": 0.08, "band_gap_with_spin_orbit_eV": null}, "ground_state": {"method": "r²SCAN+rVV10", "program": "dft", "energy_above_hull_meV_per_atom": 71, "band_gap_eV": 0.0, "magnetic_order": "antiferromagnetic"}, "notes_on_the_results": {"notes": ["The remaining notes are on the crystal's structure and ground state.", "The ground state's bands, in r²SCAN+rVV10, touch or overlap only slightly, and that functional can close a real gap."]}, "run_times": {"this_property": ["HSE06 single point with band energies, 5 runs (28 atoms, 12 k-points, spin-polarised): from 2.6 min (bands at 5 k-points) to 4.4 min (bands at 10 k-points) on 32 vCPUs (AMD EPYC), summing to 18 min.", "PBEsol+U single point, 2 runs (28 atoms, 4 k-points, spin-polarised): 21 to 23 s each on 4 vCPUs (AMD EPYC).", "PBEsol+U search for the lowest filling of the orbitals (28 atoms, 4 k-points, spin-polarised, light settings): 29 s on 4 vCPUs (AMD EPYC).", "Together these used 9.4 vCPU-hours."]}}